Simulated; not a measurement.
{"formula": "Ba2Cu3O6", "space_group": "P2/m", "property": "magnetic ground state among collinear orders", "method": {"name": "r²SCAN", "program": "dft", "known_error": "On insulators without a U in our tests, it told rightly whether a magnet has a net moment or is an antiferromagnet in 124 of 135, missed measured ordered moments by 0.4 μB on average, and gave an order to 9 of 22 that really have none. Its competing phases and elements may have used any of our builds. Put on one zero, their energies agreed within 0.13 meV per atom in nine of ten, but about one magnetic run in fifty ended in another state."}, "notes": ["The moments are spins alone, and a site's is that within a sphere whose radius is about 0.4 of its atom's shortest bond.", "A label such as Cu1 counts that element's sites, in the structure's order."], "caution": "Some of these results are doubtful; see the notes after them.", "structure": {"cell": {"a": 8.202, "b": 7.403, "c": 12.619, "beta": 115.54}, "sites": [["Ba", "2m", 0.0965, 0, 0.2472], ["Ba", "2m", 0.4594, 0, 0.7503], ["Ba", "2n", 0.2007, 0.5, 0.7465], ["Ba", "2n", 0.2386, 0.5, 0.2492], ["Cu", "2i", 0, 0.2497, 0], ["Cu", "2k", 0, 0.2555, 0.5], ["Cu", "4o", 0.3354, 0.248, 0.5], ["Cu", "4o", 0.3337, 0.2516, 0.0003], ["O", "4o", 0.1034, 0.2695, 0.3877], ["O", "4o", 0.1002, 0.2641, 0.8886], ["O", "4o", 0.2472, 0.2548, 0.6088], ["O", "4o", 0.248, 0.2348, 0.1119], ["O", "4o", 0.4287, 0.2528, 0.8932], ["O", "4o", 0.4274, 0.2302, 0.3908]], "relaxed_in": "r²SCAN", "starting_structure": "a calculated one from the Materials Project"}, "values": {"magnetic_order": "antiferromagnetic", "kind_of_order_is_decided_in_this_method": true, "net_moment_μB_per_formula_unit": 0.0, "site_moments_μB": {"Cu1": [0.56, -0.56], "Cu2": [0.57, -0.57], "Cu3": [0.04, -0.04], "Cu4": [0.03, -0.03], "O1": [0.09, -0.09], "O2": [0.08, -0.08], "O3": [0.08, -0.08], "O4": [0.08, -0.08]}, "list_of_orders": [{"order": "the ground state's order (spins opposed in all of the Cu2–Cu2 pairs at 3.62 Å, all of the Cu1–Cu1 pairs at 3.70 Å and none of the Cu1–Cu2 pairs at 6.31 Å)", "energy_meV_per_magnetic_atom": -3.8}, {"order": "spins opposed in all of the Cu2–Cu2 pairs at 3.62 Å, none of the Cu1–Cu1 pairs at 3.70 Å and half of the Cu1–Cu2 pairs at 6.31 Å", "energy_meV_per_magnetic_atom": -2.5}, {"order": "spins opposed in none of the Cu2–Cu2 pairs at 3.62 Å, half of the Cu1–Cu1 pairs at 3.70 Å and all of the Cu1–Cu2 pairs at 6.31 Å", "energy_meV_per_magnetic_atom": -2.3}, {"order": "parallel spins", "energy_meV_per_magnetic_atom": 0}]}, "ground_state": {"method": "r²SCAN", "program": "dft", "energy_above_hull_meV_per_atom": 0}, "notes_on_the_results": {"notes": ["By their coarse meshes of k-points, the list's energies can be several meV off.", "The crystal's relaxation moved far from the starting structure.", "Spins are opposed in all of the Cu2–Cu2 pairs at 3.62 Å and in all of the Cu1–Cu1 pairs at 3.70 Å. The spins form alternating (010) layers, 3.7 Å apart.", "This is the lowest state found from 17 collinear starts. The list's distances and energies, per magnetic atom, are from rougher runs with fewer k-points, on the structure relaxed from parallel spins. With the full k-points, and relaxed only where that promised a gain, this state lies 3.9 meV per magnetic atom below parallel spins. Relaxing this order promised next to no gain, so its structure is the one to which the parallel start relaxed. The list leaves out further states, from −1.9 up. The atoms that count as magnetic here are 1/3 of the Cu.", "Without a U, the gap in r²SCAN of a compound with moments on an open d shell can be several times too narrow."]}}